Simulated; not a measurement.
{"step": "Ru(hfac)2(CO)2* → Ru(hfac)2(CO)* + CO*", "covered_by": "B*, 38 in the cell, or 23.9 a nm²", "abbreviations": {"hfac": "hexafluoroacetylacetonate, C5HO2F6"}, "face": "Ru(0001)", "about": "Part of a network of reactions for the thermal atomic layer deposition of Ru on itself. The slab was cut from the crystal at rev-vdW-DF2's lattice (a = 2.711, c = 4.276 Å), and is 6.4 Å thick, with its lowest 50% of atoms held. In rev-vdW-DF2's tests of this slab with Cl, CO and an adatom, a finer k-mesh than the energies' moved an energy of adsorption by up to 0.01 eV (0.5%), a wider cell (where the site was the same) by 0.01 eV (0.6%), and more held layers by 0.07 eV (3.3%), where the percentages are of those energies' mean size.", "method": "Plane-wave PAW DFT in our DFT code. rev-vdW-DF2 made the structures and vibrations, from starts that learned potentials proposed, and r²SCAN+rVV10, optB88-vdW and RPBE are single points on those structures. optB88-vdW is close kin to rev-vdW-DF2, so their agreement shows little. RPBE has no dispersion, so it binds large fragments too weakly, to the slab and to each other. A star marks what is adsorbed. Energies are electronic, with no zero-point energy unless they say so. PET-MAD ran with D3 dispersion. The slab is Ru100, with its lowest 50 atoms held, in a cell of 1.59 nm² by 30 Å, with a dipole correction. Its k-mesh is 2×2 shifted for structures and 3×3 shifted for energies, which are extrapolated from a Gaussian smearing of 0.2 eV. Each energy had a search for lower electronic states. rev-vdW-DF2's also tested for a magnet, and the other methods have spin only where it found one. In a bond or a structure the slab's atoms are marked (s) and the layer's (l), and z is from the slab's highest atom under the layer alone. Atoms count as bonded within 1.22 times the sum of their covalent radii plus 0.1 Å, and hollows of different stacking aren't told apart. Wavenumbers are with the slab held still, so by the reduced mass the stretch of a bond to one of its atoms is too low, by up to about half where that atom is much the lighter. The layer is held still too, so the stretch of a heavy atom's bond to one of its light atoms can be several times too low. The layer serves as the surface. Its atoms stay near their places in the lowest arrangement found in which all touch the slab, and none of the slab's moves by over about 1.8 Å. Each energy is taken against that layer alone. Whatever the equation names is added to the whole layer. Whether such a layer would form, or last at a process's temperature, isn't tested here. Each reactant and product is at its lowest found, in a cell of its own with the whole layer. But Ru(hfac)2(CO)2* was sought by landing the free molecule, so a lower form may lie behind a barrier. A path may pass through such a form, and the values still count from the given one.", "the_layer_alone_in_rev-vdW-DF2": {"copies_by_their_bonds": {"B to 2 Ru": 17, "B to 3 Ru": 17, "B to 1 Ru": 4}, "contacts_of_bonding_length_between_copies": {"B–B": 65}}, "search": "The learned potential PET-MAD began 18 scans and 40 guesses with the bonds half made, and refined the lowest. DFT tried 2 of its lowest paths, and a lower one may exist. Moves between sites are taken to be faster than the step.", "known_errors": ["Against 15 barriers of small molecules on Ru, Rh, Ir and NiAl, derived from measurements (three are those of functionals that match molecular beams, one of them RPBE), the mean absolute error was 0.41 eV (46% of the mean size) in rev-vdW-DF2, 0.50 (55%) in r²SCAN+rVV10, 0.35 (39%) in optB88-vdW and 0.16 (18%) in RPBE. On average rev-vdW-DF2 put the 7 from the gas 0.56 eV (77%) too low, the 5 splittings on the surface 0.29 eV (31%) too low and the 3 recombinations 0.28 eV (22%) too high. In rev-vdW-DF2, 29 differences between them of over 0.2 eV (0.87 on average) were 58% off, and 86% had the right sign. So rev-vdW-DF2 missed our pass mark (0.2 eV and 25%, with differences under 50% off and 85% right in sign). RPBE met it. Trends between faces are barely tested. No measured case had a halogen, a precursor or a large ligand, or was on Mo or a silicide.", "In all 26 whole reactions that were checked against tabulated enthalpies (of metal halides, carbonyls and RuO₄), all four methods put the way from the gaseous precursor to the film too far uphill, by a mean 1.6 to 1.9 eV a molecule (47% to 57% of the mean size). Their spread doesn't show this error, and how it's shared among the steps is unknown.", "That check is of clean faces. Among spectators only two values were checked, water's binding among O on Ru and CO's barrier to burning among O on Rh (with 0.44 of a layer, against the measured 0.5), and the mean absolute error was 0.18 eV (20% of the mean size) in rev-vdW-DF2, 0.33 (37%) in r²SCAN+rVV10, 0.18 (21%) in optB88-vdW and 0.27 (30%) in RPBE. These are too few for a pass.", "A lower arrangement may exist. A fragment that is no step's reactant has seldom had such a start.", "Of 161 random states and tops on covered faces, a search twice as long from another seed found one lower by over 0.1 eV for 29 (18%), by 1.12 eV at most, and only a higher one for 25. It found one for 1 of the 2 that had none.", "In 14 random cases with no spin in the narrower cells, VASP's r²SCAN+rVV10 gave the saddles' heights over their two ends within 0.008 eV of this program's on average (1.0% of their mean size), and 0.04 eV at worst."], "outcome": "The top is a saddle that was converged on DFT's forces, with a negative curvature along its mode. DFT relaxations from its two sides gave the structures before and after it. Those could stop at 0.05 eV/Å, so either may be a shelf and no true minimum.", "top_above_the_reactants_eV": {"covered": {"rev-vdW-DF2": 1.53, "r²SCAN+rVV10": 1.53, "optB88-vdW": 1.41, "RPBE": 1.99, "range": "0.58 eV, 36% of their mean size (0.12 eV without RPBE)"}, "clean": {"rev-vdW-DF2": 0.33, "r²SCAN+rVV10": 0.48, "optB88-vdW": 0.38, "RPBE": -0.48}}, "top_above_the_free_molecule_eV": {"covered": {"rev-vdW-DF2": 0.33, "r²SCAN+rVV10": 0.17, "optB88-vdW": 0.04, "RPBE": 2.58, "range": "2.54 eV, 326% of their mean size (0.29 eV without RPBE)", "signs": "agree"}, "clean": {"rev-vdW-DF2": -3.02, "r²SCAN+rVV10": -3.97, "optB88-vdW": -3.1, "RPBE": 0.56}}, "rise_of_the_top_from_the_clean_face_eV": {"rev-vdW-DF2": 3.35, "r²SCAN+rVV10": 4.15, "optB88-vdW": 3.14, "RPBE": 2.03, "range": "2.12 eV, 67% of their mean size (1.01 eV without RPBE)", "signs": "agree"}, "rates": {"about": "By transition-state theory, at kT/h over the highest in free energy of the top and the two sides, with no tunnelling, diffusion or count of equivalent paths. Where two fragments meet, a constant is per site, and is to be multiplied by both coverages. The adsorbate's atoms vibrate harmonically on a rigid slab, with imaginary modes and those under 50 cm⁻¹ raised to that, which understates the entropy of what is loosely bound. They leave out the layer's own vibrations and the entropy of its arrangements. The products apart have no energy here, so no rise to them is counted.", "°C": [200, 300, 400], "forward": {"rev-vdW-DF2_zero_point_change_to_the_top_eV": -0.02, "rev-vdW-DF2_prefactor_over_the_top_at_300_°C_per_s": "6.7e+12", "log10_rate_constant_per_s": {"rev-vdW-DF2": [-3.3, -0.4, 1.6], "r²SCAN+rVV10": [-3.4, -0.5, 1.5], "optB88-vdW": [-2.1, 0.6, 2.4], "RPBE": [-8.3, -4.5, -1.9], "range": [6.2, 5.1, 4.3], "range_without_RPBE": [1.3, 1.1, 0.9]}}, "from_the_gas": {"about": "Of an ideal gas that is trapped at every collision, and then either leaves or takes this step, on 15 sites a nm².", "collisions_per_site_and_s_at_10_Pa": [3400.0, 3100.0, 2800.0], "log10_chance_per_collision": {"rev-vdW-DF2": [-11.2, -10.4, -9.8], "r²SCAN+rVV10": [-9.5, -9.0, -8.6], "optB88-vdW": [-8.1, -7.8, -7.6], "RPBE": [-35.1, -30.2, -26.7], "range": [27.0, 22.4, 19.1], "range_without_RPBE": [3.1, 2.6, 2.2]}}}, "in_rev-vdW-DF2": {"apart": {"Ru(hfac)2(CO)2*": "C to 1 B; O to 1 B"}, "along_the_path": {"before": {"eV_against_the_top_on_the_structures_mesh": -0.56, "parting_Ru1–C2_Å": 1.98, "bonded": "C to 1 B"}, "top": {"eV_against_the_top_on_the_structures_mesh": 0.0, "parting_Ru1–C2_Å": 2.49, "bonded": "Ru to 1 B; C to 1 B"}, "after": {"eV_against_the_top_on_the_structures_mesh": -0.17, "parting_Ru1–C2_Å": 2.91, "bonded": "Ru to 2 B; C to 1 B"}}, "at_the_top": {"bonds_to_the_slab_Å": {"Ru1–B(l)": [2.6], "C2–B(l)": [1.5]}, "own_bonds_Å": {"Ru1–C2": 2.49, "C2–O3": 1.16, "Ru1–C4": 1.86, "C4–O5": 1.15, "Ru1–O6": 2.06, "O6–C7": 1.27, "C7–C8": 1.4, "C8–C10": 1.39, "Ru1–O11": 2.04, "C10–O11": 1.28, "C10–C12": 1.54, "C12–F13": 1.35, "C12–F14": 1.34, "C12–F15": 1.35, "C7–C16": 1.54, "C16–F17": 1.35, "C16–F18": 1.35, "C16–F19": 1.35, "Ru1–O20": 2.05, "O20–C21": 1.27, "C21–C22": 1.4, "C22–C24": 1.4, "Ru1–O25": 2.1, "C24–O25": 1.27, "C24–C26": 1.54, "C26–F27": 1.36, "C26–F28": 1.34, "C26–F29": 1.35, "C21–C30": 1.54, "C30–F31": 1.36, "C30–F32": 1.34, "C30–F33": 1.35}, "bader_charge_e": -0.66, "bader_charges_e": {"Ru1": 1.25, "C2": 0.49, "O3": -1.06, "C4": 0.96, "O5": -1.08, "O6": -1.06, "C7": 0.81, "C8": -0.0, "C10": 0.78, "O11": -1.03, "C12": 1.79, "F13": -0.61, "F14": -0.62, "F15": -0.62, "C16": 1.78, "F17": -0.62, "F18": -0.62, "F19": -0.62, "O20": -1.05, "C21": 0.81, "C22": -0.01, "C24": 0.8, "O25": -1.08, "C26": 1.76, "F27": -0.61, "F28": -0.64, "F29": -0.63, "C30": 1.77, "F31": -0.61, "F32": -0.63, "F33": -0.63}, "work_function_eV": {"the_layer_alone": 5.3, "with_it": 5.27}, "wavenumbers_cm-1": "43i 16 20 21 25 27 31 38 44 48 51 57 60 67 77 95 100 105 114 119 136 161 164 173 181 205 213 220 239 246 250 258 261 284 290 326 331 348 351 362 393 406 472 483 488 490 491 504 505 508 511 515 534 552 570 578 581 586 599 665 672 692 697 716 721 738 741 796 798 802 813 927 935 1053 1069 1075 1081 1094 1099 1124 1129 1135 1139 1148 1152 1205 1207 1278 1282 1441 1450 1517 1525 1557 1569 1939 2000 3135 3159", "structure_Å": "Ru1 0.00 0.00 4.40; C2 1.91 -0.99 3.15; O3 2.88 -1.35 3.69; C4 1.62 0.68 5.00; O5 2.55 1.19 5.46; O6 0.25 -2.03 4.62; C7 -0.18 -2.66 5.64; C8 -0.69 -2.16 6.83; H9 -0.97 -2.86 7.61; C10 -0.87 -0.80 7.08; O11 -0.67 0.20 6.32; C12 -1.35 -0.35 8.48; F13 -0.32 0.21 9.16; F14 -2.33 0.57 8.37; F15 -1.83 -1.38 9.21; C16 -0.07 -4.19 5.43; F17 1.20 -4.55 5.18; F18 -0.49 -4.88 6.52; F19 -0.83 -4.56 4.38; O20 -0.59 1.96 4.27; C21 -1.78 2.30 4.57; C22 -2.92 1.50 4.74; H23 -3.84 1.98 5.05; C24 -2.93 0.12 4.53; O25 -1.98 -0.63 4.14; C26 -4.21 -0.65 4.92; F27 -4.12 -0.98 6.24; F28 -4.34 -1.79 4.23; F29 -5.33 0.08 4.76; C30 -1.90 3.80 4.92; F31 -1.64 3.95 6.24; F32 -1.02 4.54 4.23; F33 -3.14 4.28 4.69; B(l) 0.94 -0.66 2.06"}}, "notes": ["Ru(hfac)2(CO)2* is taken as it lands from the gas, with no full bond from its Ru to the slab. A form with one may be much lower, and may be the one in which it lands on another face.", "Where a top lies below the reactants or the products, the barrier is only the rise to the higher of those.", "In RPBE the reactant lies above the free molecule at this structure, so barriers and rates from that state mean little there."], "run_times": ["a search for a fragment's layers with the learned potential PET-MAD (138 atoms): 4,874 s on 16 vCPUs (Intel Xeon).", "anneals by molecular dynamics, and relaxations with a learned potential, and not DFT (138 atoms): 39 s on one shared H100.", "relaxations with a learned potential, and not DFT (138 atoms): 2 s on one shared H100.", "rev-vdW-DF2 relaxation of a slab in our DFT code, 4 runs (138 atoms): 167 to 483 s each on 16 vCPUs (AMD EPYC, Intel Xeon).", "rev-vdW-DF2 single point on a slab in our DFT code, with a search for lower electronic states, 2 runs (138 atoms): 164 to 929 s each on 16 vCPUs (AMD EPYC, Intel Xeon).", "a search for a fragment's poses with the learned potential PET-MAD (171 atoms): 2,266 s on 16 vCPUs (Intel Xeon).", "a search for a step's saddles with the learned potential PET-MAD (171 atoms): 3,988 s on 16 vCPUs (Intel Xeon).", "rev-vdW-DF2 search for a saddle and its ends in our DFT code, with the learned potential PET-MAD choosing the steps (171 atoms): 6,015 s on 16 vCPUs (Intel Xeon).", "a run of our DFT code that needed more memory, 2 runs (138 to 171 atoms): 256 to 743 s each on 16 vCPUs (Intel Xeon).", "rev-vdW-DF2 single point on a slab in our DFT code, with a search for lower electronic states, 2 runs (138 to 171 atoms): 544 to 705 s each on 32 vCPUs (AMD EPYC, Intel Xeon).", "r²SCAN+rVV10 single point on a slab in our DFT code, with a search for lower electronic states, 2 runs (138 to 171 atoms): 970 to 2,151 s each on 16 vCPUs (AMD EPYC, Intel Xeon).", "optB88-vdW single point on a slab in our DFT code, with a search for lower electronic states, 2 runs (138 to 171 atoms): 218 to 246 s each on 16 vCPUs (AMD EPYC, Intel Xeon).", "RPBE single point on a slab in our DFT code, with a search for lower electronic states, 2 runs (138 to 171 atoms): 103 to 186 s each on 16 vCPUs (AMD EPYC).", "rev-vdW-DF2 force constants of an adsorbate by finite differences in our DFT code, 6 runs (171 atoms): 1,201 to 6,098 s each on 16 vCPUs (AMD EPYC, Intel Xeon)."]}